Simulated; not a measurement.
{"formula": "FeN2F2", "space_group": "C2/m", "property": "a calculation that gave no result", "of": {"calculation": "a fit to the energies of spin orders", "settings": {"transition": "Néel"}}, "method": {"name": "a fit to the energies of spin orders, for the crystal as relaxed in r²SCAN+rVV10", "program": "The DFT code for the ground state"}, "notes": ["The remaining notes are on the crystal's structure and ground state.", "Without a U, the gap in r²SCAN+rVV10 of a compound with moments on an open d shell can be several times too narrow.", "r²SCAN+rVV10 can choose the wrong magnetic order, or give one to a crystal that really has none."], "caution": "Some of these results are doubtful; see the notes after them.", "structure": {"cell": {"a": 5.752, "b": 3.249, "c": 7.926, "beta": 107.34}, "sites": [["Fe", "2a", 0, 0, 0], ["N", "4i", 0.4974, 0, 0.4314], ["F", "4i", 0.2894, 0, 0.8847]], "relaxed_in": "r²SCAN+rVV10", "starting_structure": "a calculated one from the Alexandria database"}, "ground_state": {"method": "r²SCAN+rVV10", "program": "dft", "energy_above_hull_meV_per_atom": 87, "magnetic_order": "antiferromagnetic"}, "notes_on_the_results": {"notes": ["Those differ slightly, which adds to the error of any difference between the runs, and can by itself fail a check.", "The script that sets up and analyses its runs stopped with an error, which tells nothing about the crystal or the program.", "The remaining notes are on the crystal's structure and ground state.", "In its magnetic order, a distortion strains the crystal by up to 2.6% and shifts atoms by up to 0.07 Å, which is averaged out in the structure that is given."]}, "run_times": {"this_calculation": ["r²SCAN+rVV10 single point, 4 runs (10 atoms, spin-polarised): from 16 s (60 k-points) to 37 s (72 k-points) on 4 vCPUs (AMD EPYC), summing to 91 s.", "r²SCAN+rVV10 single point, 10 runs (20 atoms, spin-polarised): from 9 s (48 k-points) to 21 s (36 k-points) on 16 vCPUs (AMD EPYC), summing to 2.3 min.", "r²SCAN+rVV10 single point, 4 runs (10 atoms, 60 k-points, spin-polarised): 34 to 55 s each on 4 vCPUs (AMD EPYC), summing to 2.8 min.", "r²SCAN+rVV10 single point, 2 runs (20 atoms, spin-polarised): 24 s (48 k-points) and 27 s (40 k-points) on 16 vCPUs (AMD EPYC).", "UppASD, classical Heisenberg Monte Carlo temperature scan with the model's ground state, unfinished (2 spins and 4 couplings per cell, supercells of some thousands of spins): 70 s on 16 vCPUs (Intel Xeon).", "Together these used 86 vCPU-minutes."]}}